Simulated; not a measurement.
{"formula": "SrHfO3", "space_group": "Cmcm", "property": "vacancy", "of": {"defect": "Hf vacancy", "charge": 0}, "method": {"name": "r²SCAN supercell, relaxed in a fixed cell", "program": "dft", "known_error": "In 25 pure metals the vacancy's energy was 0.3 eV from the measured one on average and up to 1.1 eV off, and five vacancies other than O's in compounds with a gap were 0.2 to 1.1 eV too low; no alloy or metallic compound was checked, and of magnetic compounds only two oxides, whose O vacancies were 0.3 and 0.9 eV too high."}, "notes": ["Only the neutral defect was calculated, though in a crystal with a gap a charged one may cost less.", "The values leave out spin–orbit coupling.", "The remaining notes are on the crystal's structure and ground state.", "The gap in r²SCAN is typically 20 to 30% too narrow, by our tests."], "structure": {"cell": {"a": 8.13, "b": 8.225, "c": 8.183}, "sites": [["Sr", "4c", 0, 0.0065, 0.25], ["Sr", "4c", 0, 0.51, 0.25], ["Hf", "8d", 0.25, 0.25, 0], ["O", "8e", 0.2143, 0, 0], ["O", "8f", 0, 0.2832, 0.0434], ["O", "8g", 0.2053, 0.746, 0.25]], "relaxed_in": "r²SCAN", "starting_structure": "a calculated one from the Materials Project"}, "values": {"formation_energy_with_its_atom_put_in_its_element_eV": null, "element_as": null, "change_of_net_moment_muB": null}, "ground_state": {"method": "r²SCAN", "program": "dft", "energy_above_hull_meV_per_atom": 0, "magnetic_order": "none"}, "notes_on_the_results": {"notes": ["Its energy isn't settled. The crystal itself has a lower form, into which the defect lets it relax. With the atom put back, the supercell of 80 atoms relaxes to 4 meV per atom under the crystal, or 0.33 eV in all. There O has moved furthest, by 0.32 Å, and to within 0.1 Å the space group is P2_1/m. In a supercell of 80 atoms that repeats every 11.5 Å, the calculation gave 16.70 eV for the vacancy, against hcp Hf (space group P6_3/mmc). The vacancy is set against the supercell relaxed without it, which lies 0.33 eV under the undistorted crystal. A lone vacancy's energy in this crystal may be very different, so nothing here counts as a value. A learned potential (PET-OMat) gave DFT its first guess. Six further starting structures for DFT had a new bond or two between the vacancy's anions. Those gave no clearly lower form."]}, "run_times": {"this_property": ["The learned potential PET-OMat, relaxations of a supercell with a vacancy (79 atoms, 1 defect position): 67 s on 16 vCPUs (Intel Xeon).", "r²SCAN relaxation in a fixed cell, 10 runs (2×2×2 k-mesh): from 68 s (80 atoms, 6 steps) to 3.7 min (79 atoms, 17 steps) on 16 vCPUs (AMD EPYC), summing to 23 min.", "r²SCAN single point, 20 runs: from 36 s (79 atoms, 2×2×2 k-mesh) to 1.8 min (79 atoms, 2×2×2 k-mesh, spin-polarised) on 16 vCPUs (AMD EPYC), summing to 22 min.", "r²SCAN single point (20 atoms, 64 k-points): 19 s on 4 vCPUs (AMD EPYC).", "Together these used 12 vCPU-hours.", "Its runs, timed or not, include those on the perfect crystal, but not any shared ones behind its element's energy."]}}